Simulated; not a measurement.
{"formula": "MnFe2F6", "space_group": "P4_2/mnm", "property": "band gap", "method": {"name": "HSE06, without phonons or spin–orbit coupling", "program": "dft", "known_error": "In our tests on 44 magnetic insulators of 3d metals, HSE06 missed the measured gap, mostly an edge of absorption, by 0.7 eV on average, and was usually too wide."}, "notes": ["Excitations within a partly filled d shell can absorb light far below this gap.", "The remaining notes are on the crystal's structure and ground state.", "r²SCAN+U can choose the wrong magnetic order, or give one to a crystal that really has none."], "values": {"band_gap_eV": 3.57, "gap_type": "indirect", "valence_top_at": "A", "conduction_bottom_at": "Γ", "least_direct_gap_eV": 3.61, "least_direct_gap_at": "Γ", "sizes_of_the_largest_moments_within_atomic_spheres_μB": {"Mn": 4.24, "Fe": 3.47}}, "structure": {"cell": {"a": 4.768, "c": 9.95}, "sites": [["Mn", "2a", 0, 0, 0], ["Fe", "4e", 0, 0, 0.3334], ["F", "4f", 0.3071, 0.3071, 0], ["F", "8j", 0.2986, 0.2986, 0.3322]], "relaxed_in": "r²SCAN+U (U = 1.7 eV on Mn and 2.5 eV on Fe)", "starting_structure": "a calculated one from the Alexandria database"}, "ground_state": {"method": "r²SCAN+U", "program": "dft", "energy_above_hull_meV_per_atom": 2, "band_gap_eV": 2.86, "magnetic_order": "antiferromagnetic"}, "run_times": {"this_property": ["HSE06 single point with band energies (18 atoms, 75 k-points, bands at 5 k-points, spin-polarised): 92 s on 16 vCPUs (AMD EPYC)."]}}